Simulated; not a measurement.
{"formula": "Cs3UPu2S6", "space_group": "C2/m", "property": "relaxed structure and formation energy", "method": {"name": "r²SCAN+rVV10", "program": "dft", "known_error": "On compounds of Pa to Cm in our tests, with or without rVV10, it missed over 50 measured formation enthalpies by 0.07 to 0.08 eV per atom and 147 volumes by 2.2% on average."}, "notes": ["A learned potential took the relaxation's first steps, and DFT finished it. No distortion of lower symmetry was looked for, except any that an order of spins or orbitals brings, so the crystal may be unstable against one.", "In our tests the cohesive energies of Th to Cm missed by up to 1 eV per atom.", "The density takes Pu's mass number as 244.", "A label such as Cs1 counts that element's sites, in the structure's order.", "The formation energy is relative to bcc Cs, α-U, distorted δ-Pu (not its usual form, antiferromagnetic in r²SCAN+rVV10, unlike the real metal) and orthorhombic S₈.", "A partly filled 5f shell has several states in r²SCAN, and a calculation can end in one that is up to 0.1 eV per atom above the lowest, with another gap and another ranking of the magnetic orders.", "The moments on uranium and plutonium are the spins alone, without the orbital moment, which opposes the spin and is usually as large or larger. The real moments on uranium and plutonium, and their order, may be quite different, or they may vanish. With five 5f electrons plutonium's real moment is about 1 μB at most, and with six it is zero, so a larger spin here doesn't mean a larger real moment.", "Uranium and plutonium have no stable isotopes, so this crystal is radioactive.", "r²SCAN+rVV10 can choose the wrong magnetic order, or give one to a crystal that really has none."], "caution": "Some of these results are doubtful; see the notes after them.", "structure": {"cell": {"a": 7.229, "b": 12.516, "c": 8.366, "beta": 106.81}, "sites": [["Cs", "2a", 0, 0, 0], ["Cs", "4g", 0, 0.3325, 0], ["U", "2d", 0, 0.5, 0.5], ["Pu", "4h", 0, 0.1666, 0.5], ["S", "4i", 0.2302, 0, 0.685], ["S", "8j", 0.2267, 0.3346, 0.6844]], "relaxed_in": "r²SCAN+rVV10", "before_relaxation": {"source": "a calculated one from the Alexandria database", "space_group": "C2/m", "cell": {"a": 7.196, "b": 12.462, "c": 8.399, "beta": 106.59}, "sites": [["Cs", "2a", 0, 0, 0], ["Cs", "4g", 0, 0.3314, 0], ["U", "2d", 0, 0.5, 0.5], ["Pu", "4h", 0, 0.1665, 0.5], ["S", "4i", 0.2351, 0, 0.6805], ["S", "8j", 0.2224, 0.3374, 0.6796]]}}, "values": {"formation_energy_eV_per_atom": -1.899, "cohesive_energy_eV_per_atom": 4.75, "band_gap_eV": 0.17, "gap_is_direct": true, "least_direct_gap_eV": 0.17, "density_g_per_cm3": 6.04, "volume_Å3_per_atom": 30.19, "magnetic_order": "ferromagnetic", "kind_of_order_is_decided_in_this_method": false, "net_moment_μB_per_formula_unit": 13.0, "dimensions_of_bonding": 3, "is_polar": false, "nearest_neighbours_Å": {"U–S": 2.81, "Pu–S": 2.83, "Cs–S": 3.48}, "neighbours": {"Cs1": "6 S (4 at 3.48 and 2 at 3.50 Å)", "Cs2": "6 S (4 at 3.49 and 2 at 3.50 Å)", "U": "6 S (4 at 2.81 and 2 at 2.82 Å) [US₆ octahedron, angles 85 to 95°]", "Pu": "6 S (4 at 2.83 and 2 at 2.84 Å) [PuS₆ octahedron, angles 84 to 95°]", "S1": "1 U at 2.82 Å, 2 Pu at 2.83 Å and 3 Cs (2 at 3.49 and 1 at 3.50 Å)", "S2": "1 U at 2.81 Å, 2 Pu at 2.83 and 2.84 Å and 3 Cs (1 at 3.48, 1 at 3.49 and 1 at 3.50 Å)"}}, "notes_on_the_results": {"notes": ["Through its 6 S, U shares edges with 6 Pu. Through its 6 S, Pu shares edges with 3 U and 3 Pu. That count leaves out Cs.", "No energy above the hull was calculated in this method.", "The magnetic order is undecided, since the lowest states are too close to rank with confidence.", "The band gap is direct, at the zone-boundary point k = (0.5, 0.5, −0.5). Both edges of the gap belong to the majority spin. r²SCAN puts the filled 5f levels of uranium and plutonium too high and the empty ones too low, so the real gap may be much wider than r²SCAN's. Here k is in the reciprocal axes of the conventional cell.", "The f electrons can settle in several states here, and a plain start needn't reach the lowest. So after a first relaxation and search of the magnetic orders, the DFT code searched for it, on coarse settings and with no symmetry imposed. The r²SCAN+rVV10 structure and order were then found again, starting from that search's orbitals, which have less symmetry than the structure that is given, as the final ones may. A lower state may still exist, as in a larger cell. Each search of the orbitals was also tried with a negligible U, of 10⁻⁶ eV, which can change where it ends. The crystal isn't compared with competing phases, since their orbitals weren't searched in that way. The ground state wasn't run with spin–orbit coupling."]}, "run_times": {"relaxation_and_ground_state": ["The learned potential PET-OMat, first guess at the structure, which DFT may not use (12 atoms): 11 s on 4 vCPUs (AMD EPYC).", "r²SCAN+rVV10 single point, 20 runs (spin-polarised): from 2.2 min (12 atoms, 48 k-points, light settings) to 76 min (24 atoms, 32 k-points) on 4 vCPUs (Intel Xeon), summing to 5.2 h.", "r²SCAN+rVV10 single point, 17 runs (spin-polarised): from 55 s (12 atoms, 48 k-points, light settings) to 69 min (24 atoms, 32 k-points, light settings) on 16 vCPUs (Intel Xeon), summing to 4.0 h.", "r²SCAN+rVV10 single point (24 atoms, 147 k-points, spin-polarised): 71 min on 32 vCPUs (Intel Xeon).", "r²SCAN+rVV10 relaxation, with its SCF unconverged, 4 runs (spin-polarised): from 3.4 min (12 atoms, 108 k-points) to 9.7 min (24 atoms, 50 k-points) on 16 vCPUs (Intel Xeon), summing to 24 min.", "r²SCAN+rVV10 relaxation, 3 runs (spin-polarised): from 11 min (12 atoms, 100 k-points, 2 steps) to 21 min (24 atoms, 50 k-points, 2 steps) on 16 vCPUs (Intel Xeon), summing to 52 min.", "r²SCAN+rVV10 relaxation, 4 runs (24 atoms, spin-polarised): from 24 min (54 k-points, 5 steps) to 58 min (32 k-points, 5 steps) on 32 vCPUs (Intel Xeon), summing to 3.0 h.", "r²SCAN+rVV10 relaxation (12 atoms, 48 k-points, spin-polarised, 7 steps): 41 min on 4 vCPUs (Intel Xeon).", "r²SCAN+rVV10 single point, with its SCF unconverged, 2 runs (24 atoms, 32 k-points, spin-polarised, light settings): 4.1 to 7.3 min each on 16 vCPUs (Intel Xeon).", "r²SCAN+rVV10 search for the lowest filling of the orbitals, 6 runs (spin-polarised, light settings): from 2.1 min (12 atoms, 8 k-points) to 14 min (24 atoms, 4 k-points) on 4 vCPUs (Intel Xeon), summing to 55 min.", "r²SCAN+rVV10 single point with band energies (12 atoms, 100 k-points, bands at 198 k-points, spin-polarised): 5.8 min on 16 vCPUs (Intel Xeon).", "r²SCAN+rVV10 single point with band energies (12 atoms, 100 k-points, bands at 36 k-points, spin-polarised): 16 min on 4 vCPUs (Intel Xeon).", "Together these used 250 vCPU-hours."]}}